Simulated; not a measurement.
{"formula": "SrY2O4", "space_group": "Pnma", "property": "phonon spectrum", "method": {"name": "harmonic phonons by finite displacements in r²SCAN", "program": "The DFT code for the forces and phonopy 4.13 for the interpolation, with our own scripts for the force constants and sums", "known_error": "In our tests of r²SCAN on insulators without moments, the highest optical frequency at Γ, without any longitudinal shift, was typically 1.3% from the measured one (91 crystals) and the entropy at 298 K 1.2% (62), with nine in ten within about 6 and 4%, but one soft polar mode was 30% too low."}, "notes": ["The force constants are from frozen waves at 12 distinct wavevectors, on a superlattice that is at least 13 Å across.", "The LO–TO splitting is from Born charges and ε∞ found by perturbation theory with r²SCAN.", "The optical frequencies at Γ are without the shift of the longitudinal modes.", "The sums over the modes are given whether or not the crystal survives to each temperature, and leave out anharmonicity and thermal expansion.", "An instability between the calculated wavevectors could be missed, as could a weak one to a uniform strain.", "The Debye temperature is that of a Debye spectrum with the same mean frequency, and can lie far from the usual one, which rests on the sound waves.", "The dispersion's lines are in the reciprocal axes of the conventional cell, and run from Γ up to the wave that doubles the primitive cell. A point with * is interpolated, which is least sure for the lowest branches, and can make a real mode imaginary. At ζ = 0 the longitudinal modes have their shift for that direction.", "Wavevectors q are in the reciprocal axes of the conventional cell.", "The remaining notes are on the crystal's structure and ground state.", "The gap in r²SCAN is typically 20 to 30% too narrow, by our tests."], "values": {"has_imaginary_modes": false, "highest_frequency_cm-1": 628, "optical_frequencies_at_gamma_cm-1": [71, 74, 78, 79, 86, 86, 89, 90, 101, 105, 107, 110, 111, 115, 118, 129, 132, 132, 135, 141, 148, 150, 153, 166, 178, 178, 193, 202, 202, 211, 213, 220, 221, 227, 243, 253, 266, 271, 272, 280, 281, 285, 293, 295, 298, 299, 300, 316, 319, 321, 324, 331, 334, 334, 350, 355, 356, 358, 373, 384, 391, 406, 411, 418, 419, 419, 420, 428, 433, 434, 478, 480, 482, 485, 544, 550, 553, 587, 600, 605, 617], "highest_longitudinal_frequency_at_gamma_cm-1": 628, "frequencies_at_zone_boundary_cm-1": {"q = (0, 0, 1/2)": [45, 45, 48, 48, 82, 82, 87, 87, 92, 92, 100, 100, 102, 102, 105, 105, 112, 112, 116, 116, 135, 135, 137, 137, 161, 161, 166, 166, 188, 188, 213, 213, 218, 218, 223, 223, 227, 227, 265, 265, 272, 272, 276, 276, 296, 296, 298, 298, 307, 307, 318, 318, 324, 324, 332, 332, 352, 352, 356, 356, 376, 376, 389, 389, 418, 418, 420, 420, 426, 426, 431, 431, 477, 477, 486, 486, 542, 542, 559, 559, 597, 597, 623, 623], "q = (1/2, 0, 0)": [53, 53, 53, 53, 78, 78, 87, 87, 88, 88, 91, 91, 102, 102, 108, 108, 120, 120, 124, 124, 136, 136, 145, 145, 158, 158, 174, 174, 188, 188, 196, 196, 212, 212, 221, 221, 232, 232, 250, 250, 268, 268, 279, 279, 304, 304, 306, 306, 311, 311, 316, 316, 334, 334, 341, 341, 353, 353, 356, 356, 376, 376, 393, 393, 405, 405, 418, 418, 420, 420, 434, 434, 476, 476, 481, 481, 548, 548, 562, 562, 597, 597, 611, 611], "q = (1/2, 0, 1/2)": [66, 66, 68, 68, 69, 69, 75, 75, 88, 88, 99, 99, 103, 103, 118, 118, 122, 122, 123, 123, 135, 135, 141, 141, 146, 146, 154, 154, 196, 196, 196, 196, 213, 213, 221, 221, 245, 245, 253, 253, 271, 271, 274, 274, 306, 306, 307, 307, 309, 309, 310, 310, 334, 334, 341, 341, 347, 347, 356, 356, 385, 385, 386, 386, 410, 410, 418, 418, 420, 420, 434, 434, 477, 477, 481, 481, 546, 546, 560, 560, 604, 604, 609, 609], "q = (1/2, 1/2, 0)": [98, 98, 98, 98, 110, 110, 110, 110, 141, 141, 141, 141, 153, 153, 153, 153, 171, 171, 171, 171, 185, 185, 185, 185, 190, 190, 190, 190, 210, 210, 210, 210, 254, 254, 254, 254, 276, 276, 276, 276, 283, 283, 283, 283, 303, 303, 303, 303, 330, 330, 330, 330, 340, 340, 340, 340, 378, 378, 378, 378, 396, 396, 396, 396, 401, 401, 401, 401, 429, 429, 429, 429, 443, 443, 443, 443, 533, 533, 533, 533, 544, 544, 544, 544], "q = (1/2, 1/2, 1/2)": [99, 99, 99, 99, 108, 108, 108, 108, 145, 145, 145, 145, 154, 154, 154, 154, 167, 167, 167, 167, 179, 179, 179, 179, 193, 193, 193, 193, 210, 210, 210, 210, 254, 254, 254, 254, 274, 274, 274, 274, 283, 283, 283, 283, 303, 303, 303, 303, 333, 333, 333, 333, 340, 340, 340, 340, 376, 376, 376, 376, 393, 393, 393, 393, 407, 407, 407, 407, 430, 430, 430, 430, 440, 440, 440, 440, 532, 532, 532, 532, 545, 545, 545, 545], "q = (0, 1/2, 0)": [100, 100, 102, 102, 105, 105, 110, 110, 142, 142, 143, 143, 154, 154, 156, 156, 157, 157, 166, 166, 184, 184, 185, 185, 191, 191, 196, 196, 204, 204, 217, 217, 250, 250, 257, 257, 274, 274, 278, 278, 278, 278, 285, 285, 300, 300, 301, 301, 329, 329, 330, 330, 340, 340, 361, 361, 367, 367, 382, 382, 383, 383, 395, 395, 401, 401, 405, 405, 426, 426, 431, 431, 441, 441, 451, 451, 531, 531, 534, 534, 542, 542, 546, 546], "q = (0, 1/2, 1/2)": [100, 100, 101, 101, 105, 105, 108, 108, 146, 146, 147, 147, 150, 150, 152, 152, 162, 162, 167, 167, 182, 182, 183, 183, 185, 185, 202, 202, 202, 202, 218, 218, 253, 253, 255, 255, 270, 270, 273, 273, 284, 284, 285, 285, 299, 299, 301, 301, 327, 327, 329, 329, 349, 349, 360, 360, 364, 364, 379, 379, 385, 385, 396, 396, 405, 405, 412, 412, 416, 416, 429, 429, 446, 446, 446, 446, 531, 531, 536, 536, 538, 538, 549, 549]}, "dispersion_cm-1": {"(ζ, 0, 0)": {"ζ = 0": [0, 0, 0, 71, 78, 79, 84, 86, 86, 89, 90, 101, 105, 107, 110, 111, 115, 118, 129, 132, 132, 135, 141, 150, 153, 158, 177, 178, 179, 193, 202, 202, 213, 213, 220, 221, 227, 243, 253, 266, 271, 272, 280, 281, 291, 293, 295, 299, 300, 316, 319, 321, 324, 331, 334, 334, 350, 355, 355, 358, 373, 383, 391, 401, 406, 411, 418, 419, 419, 420, 428, 434, 478, 480, 482, 485, 544, 549, 553, 569, 594, 600, 605, 617], "ζ = 1/4*": [27, 28, 47, 71, 74, 76, 79, 84, 87, 88, 91, 101, 101, 104, 111, 117, 118, 119, 122, 133, 135, 137, 138, 139, 162, 168, 168, 170, 183, 191, 200, 206, 206, 216, 218, 222, 227, 240, 251, 258, 267, 270, 279, 280, 297, 299, 301, 302, 309, 313, 316, 321, 332, 333, 334, 334, 347, 356, 356, 357, 376, 383, 388, 394, 406, 411, 418, 419, 419, 420, 430, 434, 476, 479, 480, 483, 545, 549, 556, 567, 595, 599, 607, 615], "ζ = 1/2": [53, 53, 53, 53, 78, 78, 87, 87, 88, 88, 91, 91, 102, 102, 108, 108, 120, 120, 124, 124, 136, 136, 145, 145, 158, 158, 174, 174, 188, 188, 196, 196, 212, 212, 221, 221, 232, 232, 250, 250, 268, 268, 279, 279, 304, 304, 306, 306, 311, 311, 316, 316, 334, 334, 341, 341, 353, 353, 356, 356, 376, 376, 393, 393, 405, 405, 418, 418, 420, 420, 434, 434, 476, 476, 481, 481, 548, 548, 562, 562, 597, 597, 611, 611]}, "(0, ζ, 0)": {"ζ = 0": [0, 0, 0, 71, 74, 78, 79, 86, 86, 90, 90, 101, 105, 107, 110, 111, 115, 118, 129, 132, 132, 135, 141, 148, 150, 153, 167, 177, 178, 193, 202, 202, 211, 213, 220, 221, 227, 243, 253, 271, 272, 280, 281, 285, 293, 295, 298, 299, 300, 316, 319, 321, 324, 331, 333, 334, 350, 355, 356, 358, 373, 383, 391, 403, 406, 411, 418, 419, 419, 428, 433, 434, 478, 480, 482, 485, 544, 550, 553, 584, 587, 600, 605, 617], "ζ = 1/4": [73, 79, 94, 94, 102, 105, 108, 111, 120, 121, 129, 129, 137, 141, 142, 142, 144, 147, 152, 156, 162, 170, 175, 178, 179, 188, 201, 201, 202, 210, 211, 211, 215, 221, 224, 227, 234, 235, 235, 246, 270, 277, 281, 291, 295, 297, 304, 309, 321, 327, 332, 334, 341, 344, 345, 345, 359, 360, 370, 376, 376, 378, 392, 393, 402, 407, 411, 417, 418, 434, 438, 438, 448, 456, 458, 458, 540, 544, 546, 564, 567, 568, 573, 581], "ζ = 1/2": [100, 100, 102, 102, 105, 105, 110, 110, 142, 142, 143, 143, 154, 154, 156, 156, 157, 157, 166, 166, 184, 184, 185, 185, 191, 191, 196, 196, 204, 204, 217, 217, 250, 250, 257, 257, 274, 274, 278, 278, 278, 278, 285, 285, 300, 300, 301, 301, 329, 329, 330, 330, 340, 340, 361, 361, 367, 367, 382, 382, 383, 383, 395, 395, 401, 401, 405, 405, 426, 426, 431, 431, 441, 441, 451, 451, 531, 531, 534, 534, 542, 542, 546, 546]}, "(0, 0, ζ)": {"ζ = 0": [0, 0, 0, 71, 74, 78, 79, 86, 87, 89, 90, 101, 105, 107, 110, 111, 115, 118, 130, 132, 132, 135, 141, 148, 150, 163, 167, 178, 185, 193, 202, 202, 211, 213, 220, 221, 227, 243, 253, 266, 271, 272, 280, 281, 285, 293, 298, 299, 300, 316, 319, 321, 324, 331, 334, 334, 350, 355, 356, 358, 372, 383, 384, 391, 411, 418, 419, 419, 420, 428, 433, 434, 478, 480, 481, 485, 538, 550, 553, 562, 587, 605, 617, 628], "ζ = 1/4*": [24, 25, 45, 64, 66, 80, 82, 84, 90, 91, 97, 99, 103, 110, 110, 110, 110, 119, 121, 131, 131, 134, 140, 140, 149, 164, 165, 177, 183, 194, 206, 208, 215, 217, 218, 223, 227, 239, 256, 268, 270, 273, 277, 280, 289, 295, 299, 299, 300, 316, 318, 318, 324, 329, 331, 333, 346, 356, 357, 365, 366, 379, 388, 391, 417, 418, 418, 420, 420, 429, 431, 434, 478, 478, 483, 486, 539, 546, 556, 561, 590, 603, 619, 627], "ζ = 1/2": [45, 45, 48, 48, 82, 82, 87, 87, 92, 92, 100, 100, 102, 102, 105, 105, 112, 112, 116, 116, 135, 135, 137, 137, 161, 161, 166, 166, 188, 188, 213, 213, 218, 218, 223, 223, 227, 227, 265, 265, 272, 272, 276, 276, 296, 296, 298, 298, 307, 307, 318, 318, 324, 324, 332, 332, 352, 352, 356, 356, 376, 376, 389, 389, 418, 418, 420, 420, 426, 426, 431, 431, 477, 477, 486, 486, 542, 542, 559, 559, 597, 597, 623, 623]}}, "density_of_states": {"bin_width_cm-1": 40, "percent_of_modes": [0, 2, 11, 12, 10, 9, 6, 9, 10, 8, 9, 4, 0, 6, 3, 1]}, "mean_frequency_cm-1": 287, "mean_frequency_by_element_cm-1": {"Sr": 138, "Y": 196, "O": 370}, "debye_temperature_of_the_mean_frequency_K": 551, "widest_gap_cm-1": 41, "branch_groups": [{"branches": 76, "range_cm-1": [0, 487], "kinetic_energy_percent": {"O": 53, "Y": 31, "Sr": 16}}, {"branches": 8, "range_cm-1": [528, 628], "kinetic_energy_percent": {"O": 94}}], "zero_point_energy_meV_per_atom": 53.4, "vibrational_free_energy_meV_per_atom": {"50 K": 53, "100 K": 52, "200 K": 41, "298 K": 22, "600 K": -76, "1000 K": -263}, "vibrational_entropy_J_per_K_mol_atoms": {"50 K": 1.3, "100 K": 5.5, "200 K": 14.9, "298 K": 22.6, "600 K": 38.4, "1000 K": 50.7}, "isochoric_heat_capacity_J_per_K_mol_atoms": {"50 K": 3.3, "100 K": 9.5, "200 K": 17.4, "298 K": 20.8, "600 K": 23.8, "1000 K": 24.5}, "isochoric_specific_heat_at_298_K_J_per_g_K": 0.443, "mean_on_site_force_constant_N_per_m": {"Sr": 115, "Y": 245, "O": 142}, "rms_displacement_along_one_axis_at_298_K_Å": {"Sr": 0.08, "Y": 0.065, "O": 0.082}, "rms_displacement_along_one_axis_at_0_K_Å": {"Sr": 0.04, "Y": 0.034, "O": 0.058}, "rms_displacement_by_axis_at_298_K_Å": {"Sr": {"a": 0.082, "b": 0.079, "c": 0.081}, "Y": {"a": 0.069, "b": 0.06, "c": 0.065}, "O": {"a": 0.087, "b": 0.076, "c": 0.082}}}, "measured": ["Measured: Debye temperature 471 K (ceramic, from elastic constants, 98.8% dense, sound velocity).", "Measured: Debye temperature 471 K (ceramic, from elastic constants, ultrasonic pulse-echo)."], "structure": {"cell": {"a": 10.072, "b": 3.409, "c": 11.92}, "sites": [["Sr", "4c", 0.2472, 0.25, 0.1496], ["Y", "4c", 0.0769, 0.25, 0.3879], ["Y", "4c", 0.0771, 0.25, 0.8895], ["O", "4c", 0.075, 0.25, 0.5773], ["O", "4c", 0.2886, 0.25, 0.8249], ["O", "4c", 0.3742, 0.25, 0.5199], ["O", "4c", 0.4853, 0.25, 0.2839]], "relaxed_in": "r²SCAN", "starting_structure": "a measured one from the Crystallography Open Database"}, "ground_state": {"method": "r²SCAN", "program": "dft", "energy_above_hull_meV_per_atom": 0, "magnetic_order": "none"}, "notes_on_the_results": {"notes": ["The zone's boundary is listed only where a wave doubles the cell. The softest mode there has 54% of its kinetic energy on Y, 28% on Sr and 18% on O, and moves the atoms mostly along a."]}, "run_times": {"this_property": ["r²SCAN single point (28 atoms, 32 k-points): 22 s on 4 vCPUs (AMD EPYC).", "r²SCAN single point, 158 runs: from 9 s (28 atoms, 32 k-points) to 76 s (112 atoms, 8 k-points) on 16 vCPUs, summing to 75 min.", "r²SCAN DFPT permittivity and Born charges with their ground state (28 atoms, 24 k-points, further k-points of its own for the field's response): 60 s on 4 vCPUs (Intel Xeon Platinum 8488C).", "phonopy, phonon spectrum and thermal properties from given force constants (28 atoms): 5 s on 4 vCPUs (AMD EPYC).", "phonopy, phonon density of states from given force constants (28 atoms): 4 s on 4 vCPUs (AMD EPYC).", "phonopy, phonon dispersion from given force constants (28 atoms): 2 s on 4 vCPUs (AMD EPYC).", "Together these used 20 vCPU-hours."]}}